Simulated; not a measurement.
{"material": "amorphous In₂O₃ on monolayer WSe₂", "family": "amorphous insulators on monolayer channels", "design": {"channel": "WSe2", "host": "In", "guest": null, "share": 0.2, "nitrogen": 0}, "what": "one periodic stack of amorphous In₂O₃ and monolayer WSe₂, with two interfaces", "formula": "In56W12H8O88Se24", "method": "A stack is periodic, with one perfect trigonal prismatic sheet of 12 formula units between the two faces of a film of the insulator. The film was melted and quenched alone by the learned potential PET-MAD, with every mass set to 25 u, and four hydrogens on each face, which extra anions balance (two H₂O in an oxide). Restraints kept it within 21 Å, the anions apart, and each hydrogen on an anion near its face. That potential, with D3's dispersion, laid the sheet on the film and set the stack's height. Then r²SCAN+rVV10 relaxed its atoms for up to about eight steps at Γ, and r²SCAN at one other k-point lined up the sheet and the film's middle by the potentials at their atoms. The insulator's edges are medians over 6 cells of the glass alone, which PET-MAD quenched and r²SCAN relaxed. They are from PBE0 with 1/ε∞ of exact exchange, in one snapshot of PET-MAD's zero-point and 300 K vibrations. The sheet is cut from the 2H crystal, as r²SCAN+rVV10 relaxes that. Its edges are the free sheet's in HSE06, each moved as spin–orbit coupling moves r²SCAN's. The code is our DFT code, but for the crystal, the spin–orbit shifts and the glass's ε∞, which are VASP's.", "check_against_measurements": {"summary": "This method failed its check, against 20 barriers for holes by photoemission on MoS₂ and WS₂ of one or more layers. A change of insulator was 1.31 eV off (root mean square), where 0.5 was allowed and predicting no change gives 1.28. The values were 1.0 eV off, and the worst, one each of TiO₂ and ZnO, 2.5 eV. Three changes of channel on silica were 0.95 eV off, against 0.57. Six conduction edges by internal photoemission were from 0.4 eV too low to 1.4 eV too high. These figures are from before hydrogen was tethered to the anions in the melt. The channel's gap, which the barrier for electrons subtracts, is unchecked, as are the density, the permittivity and the bonds.", "properties": {}}, "caveats": ["The barriers rest on the dipoles of the film's faces, which the potential and the assumed amount of hydrogen set, and the standard errors leave that out. The potential feels no long-range field, and nothing keeps a film unpolarised. So a stack's barriers are for the film's middle, between faces whose own can differ by 2 eV. An insulator that is grown on a sheet may meet it quite differently, and its screening of the sheet's gap isn't included.", "A stack has a gap if r²SCAN gives it over 0.3 eV at its one k-point. The others are averaged in, and the mean is unsound if they are the majority.", "By our own rule, a cell is partly crystallised if its cations' strongest Bragg peak is over half a perfect crystal's. Glassy ones have 0.15 to 0.4 of it, and some lie between.", "The hybrid's gaps of these glasses can miss those of real films by about 2 eV either way. Silica's is 9.9 eV against a measured 8.9 (Afanas'ev and Stesmans, 2000).", "The quick quench leaves defects in some films, such as molecules of water, or silicon with under four anions."], "this_stack": {"electron_barrier_ev": -1.75, "hole_barrier_ev": 2.341, "r2scan_gap_at_one_k_point_ev": 0.88}, "mean_of_all_stacks": {"electron_barrier_ev": -1.745, "hole_barrier_ev": 2.335, "percent_with_a_gap": 100.0}, "partly_crystallised": false, "strongest_bragg_peak_of_the_cations": 0.346, "closest_pair_across_without_hydrogen": {"atoms": "Se–In", "angstrom": 2.83}, "hydrogens_on_no_anion": 0, "oxygens_with_two_or_more_hydrogens": 0, "quench_ps": 15.0, "structure_from_learned_potential": {"lattice_angstrom": [[11.424, 0.0, 0.0], [-5.712, 9.894, 0.0], [0.0, 0.0, 26.232]], "sites_fractional": [["W", 0.1563, 0.6611, 0.0631], ["Se", 0.823, 0.3278, 0.999], ["Se", 0.8206, 0.3253, 0.1254], ["W", 0.3221, 0.9938, 0.0627], ["Se", 0.9898, 0.6609, 0.9997], ["Se", 0.989, 0.6601, 0.1267], ["W", 0.1561, 0.1607, 0.0629], ["Se", 0.8227, 0.8254, 0.0009], ["Se", 0.8217, 0.8272, 0.1262], ["W", 0.3219, 0.4939, 0.0629], ["Se", 0.991, 0.1621, 0.9991], ["Se", 0.9887, 0.1606, 0.1262], ["W", 0.4878, 0.8263, 0.0624], ["Se", 0.1559, 0.4943, 0.9995], ["Se", 0.1552, 0.4936, 0.1265], ["W", 0.4888, 0.3269, 0.0626], ["Se", 0.1559, 0.9939, 0.9993], ["Se", 0.1564, 0.9943, 0.1266], ["W", 0.6543, 0.6585, 0.0631], ["Se", 0.3227, 0.3277, 0.9993], ["Se", 0.3227, 0.3278, 0.1264], ["W", 0.8244, 0.9949, 0.0619], ["Se", 0.4881, 0.6597, 0.9998], ["Se", 0.4884, 0.6608, 0.1261], ["W", 0.6546, 0.1603, 0.0617], ["Se", 0.3219, 0.827, 0.9991], ["Se", 0.3236, 0.828, 0.1264], ["W", 0.8225, 0.4936, 0.063], ["Se", 0.4879, 0.1605, 0.9986], ["Se", 0.4892, 0.1609, 0.1255], ["W", 0.9907, 0.8276, 0.0632], ["Se", 0.6563, 0.4928, 0.0], ["Se", 0.6555, 0.4931, 0.1263], ["W", 0.9895, 0.3273, 0.0628], ["Se", 0.6554, 0.9931, 0.9987], ["Se", 0.6572, 0.9939, 0.1237], ["O", 0.8286, 0.5236, 0.8796], ["In", 0.8683, 0.2688, 0.771], ["O", 0.1405, 0.3135, 0.2932], ["In", 0.0064, 0.7029, 0.8528], ["O", 0.7896, 0.5742, 0.3386], ["O", 0.3576, 0.609, 0.8019], ["O", 0.9589, 0.8615, 0.8709], ["O", 0.4098, 0.2408, 0.6058], ["In", 0.6498, 0.9046, 0.7768], ["O", 0.1293, 0.9894, 0.5703], ["O", 0.6747, 0.2532, 0.3817], ["O", 0.8108, 0.1514, 0.3048], ["In", 0.7834, 0.2693, 0.2496], ["In", 0.5304, 0.1427, 0.6146], ["In", 0.468, 0.1037, 0.2706], ["O", 0.9866, 0.444, 0.5498], ["In", 0.8198, 0.2527, 0.5537], ["In", 0.0202, 0.9337, 0.6452], ["O", 0.8436, 0.4312, 0.7461], ["O", 0.599, 0.753, 0.3389], ["O", 0.9809, 0.7936, 0.3927], ["O", 0.633, 0.7389, 0.7241], ["O", 0.8822, 0.649, 0.7884], ["O", 0.8642, 0.9739, 0.7743], ["O", 0.0116, 0.8644, 0.7222], ["In", 0.3986, 0.2606, 0.6902], ["In", 0.4911, 0.5618, 0.8502], ["In", 0.3727, 0.2832, 0.4554], ["O", 0.9228, 0.1099, 0.3905], ["O", 0.6917, 0.2385, 0.8104], ["O", 0.5682, 0.8481, 0.6322], ["O", 0.7498, 0.218, 0.6311], ["O", 0.0455, 0.3378, 0.4628], ["In", 0.6739, 0.9423, 0.3012], ["O", 0.548, 0.623, 0.574], ["O", 0.549, 0.4729, 0.7884], ["In", 0.105, 0.4775, 0.2837], ["In", 0.0596, 0.1644, 0.4502], ["O", 0.6078, 0.0899, 0.2194], ["O", 0.5074, 0.477, 0.6654], ["O", 0.0661, 0.3442, 0.7335], ["O", 0.1446, 0.0991, 0.7965], ["O", 0.5507, 0.4086, 0.5072], ["O", 0.0035, 0.4195, 0.3609], ["O", 0.8036, 0.6128, 0.6808], ["O", 0.0724, 0.5386, 0.8422], ["O", 0.3448, 0.6741, 0.3924], ["O", 0.5885, 0.8387, 0.233], ["In", 0.4451, 0.5395, 0.7343], ["In", 0.6241, 0.6969, 0.6471], ["O", 0.7272, 0.4445, 0.5945], ["In", 0.9823, 0.5754, 0.4972], ["O", 0.159, 0.3473, 0.6042], ["O", 0.1309, 0.78, 0.508], ["In", 0.1591, 0.419, 0.5308], ["In", 0.5405, 0.4386, 0.5843], ["In", 0.6925, 0.5759, 0.4632], ["In", 0.9752, 0.0527, 0.8413], ["O", 0.2961, 0.5965, 0.4949], ["O", 0.663, 0.752, 0.8228], ["O", 0.4446, 0.1441, 0.4537], ["O", 0.2943, 0.9185, 0.2589], ["In", 0.1582, 0.9664, 0.373], ["In", 0.813, 0.7687, 0.7584], ["In", 0.7731, 0.8678, 0.5389], ["In", 0.1681, 0.4234, 0.8121], ["In", 0.5469, 0.7619, 0.4173], ["O", 0.7644, 0.197, 0.4717], ["O", 0.4121, 0.1736, 0.3372], ["O", 0.8156, 0.9953, 0.8961], ["In", 0.8011, 0.7618, 0.3524], ["O", 0.6285, 0.6269, 0.2231], ["In", 0.7615, 0.7869, 0.8939], ["In", 0.2286, 0.8462, 0.5802], ["In", 0.9841, 0.1221, 0.3138], ["O", 0.8538, 0.7052, 0.5201], ["O", 0.9362, 0.9971, 0.4967], ["In", 0.1827, 0.4816, 0.4108], ["In", 0.2927, 0.2867, 0.3287], ["O", 0.5529, 0.4162, 0.4121], ["O", 0.6102, 0.6017, 0.9126], ["In", 0.3718, 0.794, 0.6711], ["In", 0.8492, 0.242, 0.3953], ["O", 0.3283, 0.5967, 0.6926], ["O", 0.8481, 0.9181, 0.3005], ["In", 0.9708, 0.6013, 0.3702], ["O", 0.629, 0.3041, 0.2681], ["O", 0.5682, 0.2357, 0.6902], ["O", 0.5196, 0.2969, 0.8596], ["O", 0.1048, 0.6578, 0.3095], ["O", 0.2033, 0.8434, 0.8333], ["In", 0.143, 0.4729, 0.659], ["O", 0.3007, 0.3815, 0.855], ["In", 0.2097, 0.1941, 0.5872], ["O", 0.8151, 0.487, 0.4515], ["In", 0.7497, 0.0371, 0.6497], ["In", 0.8636, 0.6486, 0.6], ["O", 0.3932, 0.8754, 0.5267], ["O", 0.101, 0.615, 0.4321], ["In", 0.4918, 0.6207, 0.2755], ["O", 0.3693, 0.9625, 0.6359], ["In", 0.2932, 0.7837, 0.4545], ["O", 0.0558, 0.77, 0.6284], ["O", 0.1451, 0.082, 0.3179], ["In", 0.0773, 0.1635, 0.7256], ["O", 0.7288, 0.0928, 0.7292], ["O", 0.2007, 0.767, 0.7338], ["O", 0.5223, 0.9317, 0.4298], ["In", 0.3108, 0.7801, 0.32], ["In", 0.3387, 0.7867, 0.7993], ["O", 0.4732, 0.8931, 0.7351], ["O", 0.2319, 0.276, 0.513], ["In", 0.0464, 0.9015, 0.4948], ["O", 0.8166, 0.8124, 0.6106], ["In", 0.3563, 0.2606, 0.8119], ["O", 0.283, 0.888, 0.3857], ["O", 0.715, 0.7417, 0.4267], ["O", 0.7609, 0.0439, 0.5638], ["O", 0.1926, 0.1279, 0.6689], ["O", 0.9865, 0.5089, 0.6593], ["In", 0.5982, 0.0082, 0.5035], ["In", 0.7127, 0.4343, 0.808], ["In", 0.5505, 0.0991, 0.7593], ["In", 0.4287, 0.7138, 0.5557], ["O", 0.9662, 0.4056, 0.2264], ["O", 0.5044, 0.9653, 0.3191], ["O", 0.5939, 0.8149, 0.5016], ["In", 0.186, 0.9408, 0.7666], ["O", 0.3147, 0.6236, 0.2777], ["O", 0.2637, 0.6771, 0.6046], ["O", 0.471, 0.4419, 0.305], ["In", 0.9939, 0.652, 0.7131], ["In", 0.7701, 0.3969, 0.6704], ["In", 0.4841, 0.0677, 0.3869], ["O", 0.5284, 0.9404, 0.8278], ["O", 0.3749, 0.1166, 0.7615], ["In", 0.6096, 0.3866, 0.3389], ["O", 0.6065, 0.1801, 0.5418], ["O", 0.2487, 0.3288, 0.404], ["O", 0.9871, 0.2432, 0.8291], ["O", 0.3015, 0.3281, 0.7423], ["O", 0.1716, 0.0624, 0.4425], ["In", 0.6419, 0.2948, 0.4659], ["O", 0.9363, 0.0587, 0.6661], ["H", 0.2073, 0.9104, 0.2537], ["H", 0.6536, 0.8187, 0.2175], ["H", 0.6451, 0.5545, 0.2317], ["H", 0.5972, 0.9997, 0.2164], ["H", 0.005, 0.4708, 0.8645], ["H", 0.747, 0.0161, 0.885], ["H", 0.5347, 0.2217, 0.8647], ["H", 0.7666, 0.5291, 0.9035]]}, "structure_after_r2scan": {"lattice_angstrom": [[11.424, 0.0, 0.0], [-5.712, 9.894, 0.0], [0.0, 0.0, 26.232]], "sites_fractional": [["W", 0.1522, 0.643, 0.0639], ["Se", 0.8195, 0.3107, 0.9995], ["Se", 0.8163, 0.3079, 0.1261], ["W", 0.3189, 0.9764, 0.0633], ["Se", 0.9865, 0.6436, 1.0], ["Se", 0.9855, 0.6424, 0.1278], ["W", 0.1527, 0.1434, 0.0641], ["Se", 0.8193, 0.8093, 0.0021], ["Se", 0.8184, 0.8099, 0.1269], ["W", 0.3181, 0.4767, 0.0637], ["Se", 0.9887, 0.1457, 0.0], ["Se", 0.9857, 0.1438, 0.1278], ["W", 0.4842, 0.8083, 0.0632], ["Se", 0.152, 0.4767, 0.9999], ["Se", 0.1517, 0.4763, 0.1278], ["W", 0.4859, 0.3101, 0.0632], ["Se", 0.1526, 0.9772, 0.9999], ["Se", 0.1533, 0.9765, 0.1277], ["W", 0.6496, 0.6406, 0.0639], ["Se", 0.3186, 0.31, 0.9999], ["Se", 0.3198, 0.3105, 0.1275], ["W", 0.8212, 0.9791, 0.063], ["Se", 0.4841, 0.6417, 1.0], ["Se", 0.4844, 0.6427, 0.1275], ["W", 0.6507, 0.1428, 0.0623], ["Se", 0.3181, 0.8091, 0.9996], ["Se", 0.3196, 0.8101, 0.1275], ["W", 0.8185, 0.4768, 0.0635], ["Se", 0.4841, 0.1433, 0.999], ["Se", 0.4854, 0.1436, 0.1264], ["W", 0.9879, 0.8102, 0.064], ["Se", 0.6519, 0.4761, 0.0], ["Se", 0.6519, 0.476, 0.1276], ["W", 0.9862, 0.3104, 0.0638], ["Se", 0.6515, 0.9752, 0.9994], ["Se", 0.6533, 0.9769, 0.1247], ["O", 0.8286, 0.5353, 0.8787], ["In", 0.8721, 0.2806, 0.7712], ["O", 0.1317, 0.3073, 0.2942], ["In", 0.0075, 0.7086, 0.8516], ["O", 0.7807, 0.566, 0.3363], ["O", 0.3654, 0.6246, 0.8029], ["O", 0.9511, 0.8679, 0.8614], ["O", 0.414, 0.2521, 0.6061], ["In", 0.6517, 0.9189, 0.7765], ["O", 0.142, 0.9985, 0.5709], ["O", 0.6653, 0.2462, 0.3803], ["O", 0.8022, 0.146, 0.306], ["In", 0.7752, 0.2615, 0.2486], ["In", 0.5337, 0.1536, 0.6141], ["In", 0.459, 0.0952, 0.2696], ["O", 0.9874, 0.4525, 0.5483], ["In", 0.8191, 0.2625, 0.5528], ["In", 0.0275, 0.9415, 0.6449], ["O", 0.846, 0.4417, 0.7449], ["O", 0.5922, 0.7476, 0.339], ["O", 0.9714, 0.7841, 0.3896], ["O", 0.648, 0.7524, 0.7264], ["O", 0.8847, 0.6582, 0.7863], ["O", 0.8722, 0.0007, 0.7753], ["O", 0.0118, 0.8763, 0.7231], ["In", 0.4008, 0.2724, 0.6905], ["In", 0.4964, 0.5746, 0.8513], ["In", 0.3697, 0.2818, 0.4549], ["O", 0.919, 0.1058, 0.3912], ["O", 0.6963, 0.2508, 0.8101], ["O", 0.5817, 0.8474, 0.6335], ["O", 0.7525, 0.2263, 0.6308], ["O", 0.046, 0.3378, 0.464], ["In", 0.6642, 0.9359, 0.3005], ["O", 0.5718, 0.6396, 0.5746], ["O", 0.5544, 0.488, 0.7889], ["In", 0.0984, 0.472, 0.2832], ["In", 0.0569, 0.1631, 0.4506], ["O", 0.6021, 0.0809, 0.22], ["O", 0.5107, 0.4874, 0.6653], ["O", 0.0664, 0.3512, 0.7321], ["O", 0.1484, 0.1116, 0.7969], ["O", 0.5522, 0.4126, 0.506], ["O", 0.9956, 0.4126, 0.361], ["O", 0.8043, 0.6206, 0.6754], ["O", 0.0759, 0.5505, 0.8391], ["O", 0.3417, 0.6693, 0.3931], ["O", 0.576, 0.8267, 0.2334], ["In", 0.4539, 0.5545, 0.7341], ["In", 0.6567, 0.7037, 0.6502], ["O", 0.7311, 0.4468, 0.5929], ["In", 0.9794, 0.5815, 0.4946], ["O", 0.1623, 0.3564, 0.6041], ["O", 0.1422, 0.7861, 0.5078], ["In", 0.16, 0.4252, 0.5303], ["In", 0.5482, 0.4481, 0.583], ["In", 0.6942, 0.5752, 0.4609], ["In", 0.9834, 0.0744, 0.843], ["O", 0.3059, 0.602, 0.4969], ["O", 0.6646, 0.7743, 0.8259], ["O", 0.4407, 0.1418, 0.4543], ["O", 0.2838, 0.9121, 0.2602], ["In", 0.1492, 0.9579, 0.373], ["In", 0.826, 0.7957, 0.769], ["In", 0.773, 0.8801, 0.5417], ["In", 0.1766, 0.4373, 0.8089], ["In", 0.5449, 0.7598, 0.4173], ["O", 0.7634, 0.1982, 0.4702], ["O", 0.4043, 0.1677, 0.3367], ["O", 0.8285, 0.0138, 0.8995], ["In", 0.7928, 0.7535, 0.3492], ["O", 0.6359, 0.628, 0.228], ["In", 0.7657, 0.8046, 0.8965], ["In", 0.2383, 0.8516, 0.5803], ["In", 0.9759, 0.1154, 0.3137], ["O", 0.8716, 0.6919, 0.5172], ["O", 0.9394, 0.9965, 0.499], ["In", 0.1757, 0.4763, 0.4089], ["In", 0.284, 0.2787, 0.3282], ["O", 0.5484, 0.412, 0.411], ["O", 0.6256, 0.6104, 0.9102], ["In", 0.3856, 0.8001, 0.6701], ["In", 0.8388, 0.2327, 0.3923], ["O", 0.3248, 0.6034, 0.6969], ["O", 0.8393, 0.9138, 0.2995], ["In", 0.9605, 0.5918, 0.3703], ["O", 0.6201, 0.2953, 0.267], ["O", 0.5699, 0.246, 0.6901], ["O", 0.5211, 0.3064, 0.8582], ["O", 0.0975, 0.6501, 0.3103], ["O", 0.2036, 0.8538, 0.8341], ["In", 0.1456, 0.4834, 0.6586], ["O", 0.3048, 0.3949, 0.8545], ["In", 0.214, 0.2029, 0.5872], ["O", 0.8149, 0.4851, 0.4456], ["In", 0.7509, 0.0454, 0.6503], ["In", 0.88, 0.6501, 0.5977], ["O", 0.4, 0.8769, 0.5285], ["O", 0.1004, 0.613, 0.4316], ["In", 0.4856, 0.6145, 0.2748], ["O", 0.3814, 0.9681, 0.6353], ["In", 0.2938, 0.7797, 0.4556], ["O", 0.0672, 0.7799, 0.6293], ["O", 0.1357, 0.0745, 0.3183], ["In", 0.0732, 0.1675, 0.7257], ["O", 0.7305, 0.1055, 0.7287], ["O", 0.2012, 0.7786, 0.7348], ["O", 0.5188, 0.9296, 0.4296], ["In", 0.3032, 0.7735, 0.3209], ["In", 0.3385, 0.7973, 0.7986], ["O", 0.4769, 0.9019, 0.7344], ["O", 0.2337, 0.2798, 0.5129], ["In", 0.0538, 0.9055, 0.4978], ["O", 0.8363, 0.8195, 0.6059], ["In", 0.3582, 0.2725, 0.8115], ["O", 0.2766, 0.8827, 0.3868], ["O", 0.7131, 0.7389, 0.4254], ["O", 0.7613, 0.0536, 0.564], ["O", 0.1949, 0.1377, 0.6692], ["O", 0.9884, 0.5205, 0.6582], ["In", 0.5977, 0.0128, 0.5026], ["In", 0.7151, 0.4449, 0.8076], ["In", 0.5515, 0.1104, 0.7597], ["In", 0.4403, 0.718, 0.5572], ["O", 0.9591, 0.398, 0.2262], ["O", 0.4957, 0.9591, 0.319], ["O", 0.5993, 0.8212, 0.5007], ["In", 0.1879, 0.9517, 0.7673], ["O", 0.3078, 0.6164, 0.279], ["O", 0.2719, 0.6807, 0.6054], ["O", 0.4612, 0.4339, 0.3038], ["In", 0.9945, 0.6639, 0.7129], ["In", 0.7719, 0.4037, 0.6699], ["In", 0.4744, 0.0619, 0.3866], ["O", 0.5273, 0.9585, 0.8259], ["O", 0.3762, 0.1279, 0.7606], ["In", 0.6002, 0.3794, 0.337], ["O", 0.6066, 0.1862, 0.5407], ["O", 0.2439, 0.3251, 0.4035], ["O", 0.9947, 0.263, 0.8299], ["O", 0.3055, 0.3422, 0.7427], ["O", 0.1675, 0.0592, 0.4422], ["In", 0.6398, 0.2947, 0.4628], ["O", 0.9363, 0.0623, 0.6648], ["H", 0.1973, 0.9035, 0.2526], ["H", 0.644, 0.8121, 0.2171], ["H", 0.6497, 0.5527, 0.2349], ["H", 0.5895, 0.9903, 0.2153], ["H", 0.0177, 0.4825, 0.8636], ["H", 0.7619, 0.0397, 0.891], ["H", 0.5342, 0.2308, 0.8656], ["H", 0.7644, 0.5487, 0.8991]]}, "definitions": "The barrier for holes is the channel's valence edge less the insulator's, and that for electrons is the insulator's conduction edge less the channel's. By our own rule, the glass's valence edge passes over one filled level for every 20 anions, which in oxides usually puts it 0.2 to 0.7 eV under the highest, and with nitrogen can put it further. Its conduction edge passes over up to as many empty levels that are spread over fewer than ten atoms.", "run_times": ["r²SCAN and HSE06 on the channel in our DFT code, 2 runs (3 to 12 atoms): 24 to 45 s each on 16 vCPUs (AMD EPYC, Intel Xeon).", "melt, quench and vibrations of the glass with PET-MAD, 6 runs (115 atoms): 1,498 to 3,510 s each on 4 vCPUs (AMD EPYC, Intel Xeon).", "r²SCAN relaxation of the glass in our DFT code, 6 runs (115 atoms): 99 to 531 s each on 16 vCPUs (AMD EPYC, Intel Xeon).", "levels of the glass in our DFT code, once with HSE06 and twice with dielectric-dependent PBE0, 6 runs (115 atoms): 359 to 813 s each on 16 vCPUs (AMD EPYC, Intel Xeon).", "melt and quench of the film with PET-MAD, 16 runs (152 atoms): 2,346 to 2,869 s each on 4 vCPUs (AMD EPYC).", "relaxation of the sheet on the film with PET-MAD and D3, 16 runs (188 atoms): 472 to 1,259 s each on 4 vCPUs (AMD EPYC).", "r²SCAN+rVV10 relaxation of the stack in our DFT code, 16 runs (188 atoms): 84 to 374 s each on 16 vCPUs (AMD EPYC, Intel Xeon)."]}